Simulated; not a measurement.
{"formula": "NaCuTiS3", "space_group": "Pnma", "property": "self-trapping of a carrier as a small polaron", "of": {"carrier": "hole"}, "method": {"name": "r²SCAN supercell at one k-point, searched from several distortions in PBEsol, with the carrier's self-interaction avoided by taking its energy from an orbital of the distorted, neutral cell and its forces from a run with a twentieth of it, and corrected for the cell's size", "program": "VASP 6.6.1, with our DFT code for the permittivities, and pydefect 0.10.1 for the correction", "known_error": "In 34 cases in oxides and halides, of which only three were free holes, it agreed with measurement on whether a carrier traps itself."}, "notes": ["The remaining notes are on the crystal's structure and ground state.", "r²SCAN puts Cu's and Ag's filled d levels too high, so such a compound's gap is typically 0.6 to 1.1 eV too narrow, and can close."], "caution": "Some of these results are doubtful; see the notes after them.", "structure": {"cell": {"a": 12.886, "b": 3.572, "c": 9.587}, "sites": [["Na", "4c", 0.234, 0.25, 0.0421], ["Cu", "4c", 0.4885, 0.25, 0.5947], ["Ti", "4c", 0.0116, 0.25, 0.3258], ["S", "4c", 0.0948, 0.25, 0.5653], ["S", "4c", 0.3665, 0.25, 0.761], ["S", "4c", 0.401, 0.25, 0.3728]], "relaxed_in": "r²SCAN", "starting_structure": "a calculated one from the Materials Project"}, "values": {"trapping_energy_eV": null}, "ground_state": {"method": "r²SCAN", "program": "our DFT code", "energy_above_hull_meV_per_atom": 0, "magnetic_order": "none"}, "notes_on_the_results": {"notes": ["The supercell has 72 atoms, and its images lie 9.6 Å apart. In that cell, at one mean-value k-point, away from Γ, VASP relaxed six starting distortions with PBEsol, and then with r²SCAN the lowest that stayed localised. In r²SCAN, at that k-point, the undistorted cell's highest filled orbital is 49% on Cu, 33% on S and 18% on Ti, counting only what lies within spheres about the atoms. The hole's level is the energy of the highest filled orbital of the distorted, neutral cell.", "Self-trapping energy: not settled, since from one starting structure its level reached the other band edge, which a semilocal gap puts too near, and the method can't follow it there.", "In the lowest localised structure that was reached in PBEsol, by a relaxation that didn't finish, the hole costs 0.83 eV more than a free one at the valence-band top, and its level lies 0.19 eV above that edge. That energy includes anything that the crystal would gain by the same distortion without the hole. These numbers, and the structure below, are only for information and may be wrong.", "12% of its orbital is on one S, with 32% in all on four Cu, up to 5.5 Å away. The S's 3 bonds to Cu, of 2.30 to 2.41 Å, lengthen by between 0.18 and 0.24 Å, its bond to Ti, of 2.38 Å, lengthens by 0.25 Å, and its 2 bonds to Na, of 2.99 Å, lengthen by between 0.24 and 0.30 Å.", "These energies already include pydefect's correction for the cell's small size, mostly for the ions' polarisation beyond it. It lowers the hole's energy by 0.13 eV and deepens its level by 0.27 eV, but those parts depend on the supercell. The correction uses a high-frequency permittivity of 5.0 to 11.0 by axis, and a static permittivity of 10 to 74 by axis, from our DFT code's perturbation theory with r²SCAN. That functional gives this crystal a direct gap of only 0.29 eV, so the permittivity is a rough one, from a coarse k-mesh that avoids the points of high symmetry."]}, "run_times": {"this_property": ["Our DFT code, r²SCAN single point (24 atoms, 20 k-points): 12 s on 4 vCPUs (AMD EPYC).", "Our DFT code, r²SCAN DFPT permittivity and Born charges with their ground state (24 atoms, 24 k-points): 6.5 min on 16 vCPUs (AMD EPYC).", "Our DFT code, r²SCAN DFPT Γ-point phonons with their ground state (24 atoms, 24 k-points): 51 min on 16 vCPUs (AMD EPYC).", "pydefect, finite-size charge corrections: 3 s on 4 vCPUs (AMD EPYC)."]}}